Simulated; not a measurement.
{"formula": "Sb8Se9S3", "space_group": "P-1", "property": "vacancy", "of": {"defect": "Se vacancy", "site": ["Se", "2i", 0.0241, 0.306, 0.7915], "charge": 0}, "method": {"name": "r²SCAN+rVV10 supercell, relaxed in a fixed cell", "program": "dft", "known_error": "In 25 pure metals the vacancy's energy was 0.3 eV from the measured one on average and up to 1.1 eV off, and five vacancies other than O's in compounds with a gap were 0.2 to 1.1 eV too low; no alloy or metallic compound was checked, and of magnetic compounds only two oxides, whose O vacancies were 0.3 and 0.9 eV too high."}, "notes": ["It is in a supercell of 80 atoms that repeats every 12.6 Å.", "In the compound the chemical potential of Se is at most its element's, and wherever it is lower, the vacancy costs less by as much.", "Only the neutral defect was calculated, though in a crystal with a gap a charged one may cost less.", "An element's sites are numbered in the order in which the structure lists them.", "The values leave out spin–orbit coupling.", "The remaining notes are on the crystal's structure and ground state.", "Without spin–orbit coupling, a narrow gap in r²SCAN+rVV10 of a compound of Sb, Te, Hg or Tl can be too wide as well as too narrow."], "values": {"formation_energy_with_its_atom_put_in_its_element_eV": 1.54, "the_same_with_no_atom_moved_eV": 2.28, "element_as": "trigonal Se (space group P3_121)", "change_of_net_moment_muB": 0.0}, "structure": {"cell": {"a": 7.898, "b": 11.54, "c": 12.559, "alpha": 90.37, "beta": 108.2, "gamma": 90.02}, "sites": [["Sb", "2i", 0.0493, 0.0288, 0.3581], ["Sb", "2i", 0.1053, 0.171, 0.9699], ["Sb", "2i", 0.1381, 0.6721, 0.5292], ["Sb", "2i", 0.1985, 0.5413, 0.1464], ["Sb", "2i", 0.3139, 0.4683, 0.8601], ["Sb", "2i", 0.3562, 0.3255, 0.4668], ["Sb", "2i", 0.3852, 0.8298, 0.0282], ["Sb", "2i", 0.4452, 0.9642, 0.6465], ["Se", "2i", 0.0241, 0.306, 0.7915], ["Se", "2i", 0.0596, 0.4459, 0.3689], ["Se", "2i", 0.098, 0.6306, 0.9469], ["Se", "2i", 0.2277, 0.8086, 0.7103], ["Se", "2i", 0.2669, 0.1867, 0.2876], ["Se", "2i", 0.3109, 0.0521, 0.8715], ["Se", "2i", 0.3503, 0.8682, 0.4486], ["Se", "2i", 0.4382, 0.5566, 0.6272], ["Se", "2i", 0.4806, 0.6962, 0.2111], ["S", "2i", 0.1478, 0.1194, 0.5452], ["S", "2i", 0.1834, 0.9383, 0.1169], ["S", "2i", 0.3996, 0.382, 0.0477]], "relaxed_in": "r²SCAN+rVV10", "starting_structure": "an ordered model of a disordered alloy, made by putting other elements into a structure from the Materials Project or the Crystallography Open Database and relaxing it with the learned potential PET-OMat"}, "ground_state": {"method": "r²SCAN+rVV10", "program": "dft", "energy_above_hull_meV_per_atom": 3, "magnetic_order": "none"}, "notes_on_the_results": {"notes": ["Of the sites that DFT relaxed, the cheapest is Se1.", "Relaxing moves the nearest atoms: 3 Sb by between 0.71 Å inwards and 0.23 Å outwards. The only distance that shortens by 0.4 Å or more, to under 3.6 Å, is Sb–Sb, from 4.10 to 3.03 Å.", "The crystal's gap in r²SCAN+rVV10 is 1.15 eV, and the vacancy leaves no level deep in it, and no free electrons or holes. Its filled levels lie in the valence band or near it, so any electrons that it frees lie that low, which doesn't rule out a deep donor.", "A learned potential (PET-OMat) gave DFT its first guesses. It also pushed the atoms around this vacancy to look for other minima, and the lowest that it reached in that way led DFT to a higher form. From the undistorted crystal, DFT reached the same energy. Also relaxed: Se3 from a pushed guess, 0.01 eV higher (its largest move is Sb's 0.55 Å and its shortest new contact is Sb–Sb at 3.09 Å); Se4 from its first guess, 0.04 eV higher (its largest move is Sb's 0.65 Å and its shortest new contact is Sb–Sb at 3.09 Å); Se9, 0.04 eV higher (its largest move is Sb's 0.71 Å and its shortest new contact is Sb–Sb at 3.07 Å); Se5, 0.04 eV higher; Se3 from its first guess, 0.06 eV higher; Se4 from a pushed guess, 0.06 eV higher; Se1 from a pushed guess, 0.07 eV higher; Se7, 0.08 eV higher; Se2, 0.16 eV higher; Se8, 0.22 eV higher; Se6, 0.29 eV higher."]}, "run_times": {"this_property": ["The learned potential PET-OMat, relaxations of a supercell with a vacancy (79 atoms, 9 defect positions): 3.5 min on 16 vCPUs (AMD EPYC).", "r²SCAN+rVV10 relaxation in a fixed cell, 23 runs (8 k-points): from 1.9 min (79 atoms, 6 steps) to 4.7 min (79 atoms, 12 steps) on 16 vCPUs (AMD EPYC), summing to 72 min.", "r²SCAN+rVV10 single point, 62 runs (79 atoms, 8 k-points): from 56 s to 9.6 min (spin-polarised) on 16 vCPUs (AMD EPYC), summing to 2.2 h.", "r²SCAN+rVV10 single point, 2 runs (40 atoms, 16 k-points): 95 s to 1.8 min each on 4 vCPUs (Intel Xeon).", "Together these used 55 vCPU-hours.", "Its runs, timed or not, include those on the perfect crystal, but not any shared ones behind its element's energy."]}}